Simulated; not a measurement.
{"formula": "WS2", "space_group": "P6_3/mmc", "property": "a dopant's or impurity's charge states, levels and formation energy", "of": {"defect": "Ce on W's site"}, "series": ["Guests on W's site in WS2 (P6_3/mmc)", "Ce on W's site in different crystals"], "results": {"r²SCAN+rVV10": {"method": {"name": "r²SCAN+rVV10 supercell at one k-point, searched from several starting structures in PBEsol, corrected for its size, and set against HSE06's band edges, with the energies of the states that are stable or nearly so from a larger supercell of 114 atoms at four k-points", "program": "VASP 6.6.1 for the supercells and the alignment of the band edges, and our DFT code for the host's permittivities, gap in HSE06 and competing phases, with our own scripts for the search, the relaxations and the size correction", "known_error": "Levels of a 4f shell weren't checked against measurement. In r²SCAN, Eu's lay 1.1 and 2.9 eV nearer the valence band, in two crystals, than an empirical model of spectra puts them. Formation energies were checked only for 8 interstitial 3d metals in Si, and were 0.43 eV (16%) from measured ones on average, and mostly too low.", "formation_energies": "They are VASP's, all raised by 0.01 eV, which is our DFT code's difference from it on single points at a charge of −2, each with its own elements. That is because VASP's PAW files here are lighter."}, "values": {"host_band_gap_in_HSE06_eV": 1.58, "stable_charges": [0, -1, -2], "transition_levels": [{"charges": "0/-1", "above_valence_band_eV": 0.29, "below_conduction_band_eV": 1.29}, {"charges": "-1/-2", "above_valence_band_eV": 0.69, "below_conduction_band_eV": 0.89}], "formation_energy_with_fermi_level_at_valence_band_top_eV": {"0": 4.31, "-1": 4.59, "-2": 5.29}, "formation_energy_with_fermi_level_in_mid_gap_eV": 3.71, "growth_for_these_energies": {"favours_the_defect": "most", "chemical_potentials_from_elements_at_0_K_eV": {"Ce": -6.04, "W": -2.54}, "in_equilibrium_with": ["solid CeS₂ from the Materials Project"]}, "unpaired_electrons": {"0": null, "-1": 1, "-2": 0}, "capture_of_a_carrier": {"check_of_the_relaxation_energy": {"method": "r²SCAN+rVV10 in VASP, on its own structures, corrected for each cell's size", "in_the_first_supercell_at_one_k_point_eV": 0.04, "in_114_atoms_with_four_k_points_eV": 0.01}, "charge_before": -1, "captures": "electron", "zero_phonon_line_eV": 0.89, "relaxation_energy_eV": 0.04, "mean_phonon_energy_meV": null, "huang_rhys_factor": null, "classical_barrier_to_nonradiative_capture_eV": null, "emission_peak_if_radiative_eV": 0.85, "emission_width_at_300_K_eV": 0.1}}, "bader_charges": {"method": "Bader's partition of r²SCAN+rVV10's density in our DFT code, on VASP's structures and spins, in units of e. They are usually much smaller than formal charges.", "by_the_cell's_charge": {"0": {"guest": 1.63, "atom_that_it_replaces": 1.46, "nearest_neighbours": [{"element": "S", "count": 6, "mean_charge": -0.77, "in_the_perfect_crystal": -0.73}]}, "−1": {"guest": 1.61, "atom_that_it_replaces": 1.46, "nearest_neighbours": [{"element": "S", "count": 6, "mean_charge": -0.8, "in_the_perfect_crystal": -0.73}]}, "−2": {"guest": 1.57, "atom_that_it_replaces": 1.46, "nearest_neighbours": [{"element": "S", "count": 6, "mean_charge": -0.83, "in_the_perfect_crystal": -0.73}]}}}, "second_code": {"method": "Our DFT code repeated the stable states in r²SCAN+rVV10 as single points on VASP's structures and spins, with its own PAW files and its own energies of the elements. It then searched each for a lower electronic state, with the spin free and the atoms held. The structures, the band edges, any change in a larger supercell and any hydrogen-like estimate are taken from the first calculation, so those aren't checked.", "levels_above_valence_band": {"(0/−1)": {"VASP_eV": 0.29, "dft_eV": 0.28, "difference_as_percent_of_the_gap": -0.6}, "(−1/−2)": {"VASP_eV": 0.69, "dft_eV": 0.67, "difference_as_percent_of_the_gap": -1.3}}, "formation_energy_from_the_elements_in_mid_gap": {"VASP_eV": 0.2, "dft_eV": 0.2, "difference_as_percent": 2.5}, "search_by_charge": {"0": "It found no state more than 0.05 eV lower.", "−1": "It found no state more than 0.05 eV lower.", "−2": "It found no state more than 0.05 eV lower."}}, "g0w0": {"method": "Our DFT code ran G₀W₀ from r²SCAN, without spin–orbit coupling, on the host's own cell, with a k-mesh of 5×5×2, and on the defect's closed shells, with the supercell's 54 sites and one k-point. A closed shell's quasiparticle gives the level with the atoms held, and our own code corrects that for the cell's size, taking its charge as a point. It also adds the change that treating the layers as dielectric slabs makes to r²SCAN+rVV10's level in that cell. VASP's energy of the relaxation that follows is added where an electron leaves, and subtracted where one arrives. A level that takes several electrons at once is the mean of its steps. These levels weren't converged in the cell's size or checked against measurements, and a d or f level can depend strongly on the functional from which G₀W₀ starts.", "host's_gap_eV": 1.58, "levels": {"(0/−1)": {"r²SCAN+rVV10's_level_as_percent_of_HSE06's_gap": 18, "G₀W₀'s_level_above_its_valence_band_eV": 0.28, "as_percent_of_its_gap": 18, "steps": [{"from_charge": 0, "to_charge": -1, "G₀W₀'s_level_with_the_atoms_held_eV": 0.19, "r²SCAN+rVV10's_relaxation_energy_eV": 0.03, "change_in_a_larger_supercell_eV": 0.12}]}, "(−1/−2)": {"r²SCAN+rVV10's_level_as_percent_of_HSE06's_gap": 44, "G₀W₀'s_level_above_its_valence_band_eV": 0.72, "as_percent_of_its_gap": 45, "steps": [{"from_charge": -2, "to_charge": -1, "G₀W₀'s_level_with_the_atoms_held_eV": 0.62, "r²SCAN+rVV10's_relaxation_energy_eV": 0.02, "change_in_a_larger_supercell_eV": 0.09}]}}}}, "HSE06": {"method": {"name": "HSE06 supercell at one k-point, with the atoms relaxed from where r²SCAN+rVV10 left them after a search in PBEsol, and corrected for its size, with r²SCAN+rVV10's changes of energy in a larger supercell of 114 atoms at four k-points", "program": "Our DFT code, after the semilocal runs in VASP 6.6.1, with our own scripts for the search, the relaxations and the size correction", "known_error": "Levels of a 4f shell weren't checked against measurement. In r²SCAN, Eu's lay 1.1 and 2.9 eV nearer the valence band, in two crystals, than an empirical model of spectra puts them."}, "values": {"host_band_gap_eV": 1.59, "stable_charges": [0, -1, -2], "transition_levels": [{"charges": "0/-1", "above_valence_band_eV": 0.11, "below_conduction_band_eV": 1.48}, {"charges": "-1/-2", "above_valence_band_eV": 0.52, "below_conduction_band_eV": 1.07}], "capture_of_a_carrier": {"check_of_the_relaxation_energy": {"method": "r²SCAN+rVV10 in VASP, on its own structures, corrected for each cell's size", "in_the_first_supercell_at_one_k_point_eV": 0.04, "in_114_atoms_with_four_k_points_eV": 0.01}, "charge_before": -1, "captures": "electron", "zero_phonon_line_eV": 1.07, "relaxation_energy_eV": 0.03, "mean_phonon_energy_meV": null, "huang_rhys_factor": null, "classical_barrier_to_nonradiative_capture_eV": null, "emission_peak_if_radiative_eV": 1.05, "emission_width_at_300_K_eV": 0.09}}}, "DD-RSH-CAM": {"method": {"name": "DD-RSH-CAM supercell at one k-point, with the atoms relaxed from where r²SCAN+rVV10 left them after a search in PBEsol, and corrected for its size, with r²SCAN+rVV10's changes of energy in a larger supercell of 114 atoms at four k-points", "program": "Our DFT code, after the semilocal runs in VASP 6.6.1, with our own scripts for the search, the relaxations and the size correction", "known_error": "Levels of a 4f shell weren't checked against measurement. In r²SCAN, Eu's lay 1.1 and 2.9 eV nearer the valence band, in two crystals, than an empirical model of spectra puts them."}, "values": {"host_band_gap_eV": 1.62, "stable_charges": [0, -1, -2], "transition_levels": [{"charges": "0/-1", "above_valence_band_eV": 0.16, "below_conduction_band_eV": 1.46}, {"charges": "-1/-2", "above_valence_band_eV": 0.54, "below_conduction_band_eV": 1.07}], "capture_of_a_carrier": {"check_of_the_relaxation_energy": {"method": "r²SCAN+rVV10 in VASP, on its own structures, corrected for each cell's size", "in_the_first_supercell_at_one_k_point_eV": 0.04, "in_114_atoms_with_four_k_points_eV": 0.01}, "charge_before": -1, "captures": "electron", "zero_phonon_line_eV": 1.07, "relaxation_energy_eV": 0.03, "mean_phonon_energy_meV": null, "huang_rhys_factor": null, "classical_barrier_to_nonradiative_capture_eV": null, "emission_peak_if_radiative_eV": 1.05, "emission_width_at_300_K_eV": 0.09}}}}, "agreement": "The functionals r²SCAN+rVV10, HSE06 and DD-RSH-CAM agree that this defect can turn negative (an acceptor level), and that it is stable at a charge of 0, −1 and −2. A level counts here however deep it is, and needn't dope the crystal. Of the levels that can be compared, (0/−1) differs most: r²SCAN+rVV10, HSE06 and DD-RSH-CAM put it 18%, 7% and 10% of the way up their gaps, and differ by 11% of the gap. These results aren't independent: the hybrids start from r²SCAN+rVV10's structures and spins, or from each other's, and try no other charge, and r²SCAN+rVV10 takes HSE06's band edges.", "formation_energy_from_the_elements_in_mid_gap": {"about": "The guest comes from its element at 0 K, and any atom that it replaces returns to its own, so no compound limits their chemical potentials. The Fermi level is in the middle of HSE06's gap, and each method has its own lowest charge there. The elements have r²SCAN's structures and magnetic orders in each method, but for weak moments and moves worth under 0.05 eV, and any change that r²SCAN found in a larger supercell is added in each. Unless it's noted otherwise, the r²SCAN and rev-vdW-DF2 values are VASP's, shifted by our DFT code's difference from it on single points in r²SCAN. The HSE06 value comes from the same code and supercells as its levels, with no dispersion forces. The rev-vdW-DF2 value comes from single points in VASP on r²SCAN's structures and spins, at each charge within 0.5 eV of the lowest in r²SCAN. HSE06's and rev-vdW-DF2's formation energies haven't been checked against measurements. HSE06's value rests on elemental Ce and W, and a hybrid is poorly suited to a metal with partly filled d bands.", "r²SCAN+rVV10": {"program": "VASP, shifted towards our DFT code", "charge": -2, "energy_eV": 0.2}, "HSE06": {"program": "our DFT code", "charge": -2, "energy_eV": -0.41, "by_charge_with_fermi_level_at_valence_band_top_eV": {"0": 0.56, "−1": 0.67, "−2": 1.18}}, "rev-vdW-DF2": {"program": "VASP, shifted towards our DFT code", "charge": -2, "energy_eV": 0.39}, "agreement": {"on_the_sign": "they disagree", "spread_eV": 0.8, "spread_as_percent_of_the_mean_size": 240}}, "explaining_quantities": {"about": "These are for the first supercell, and the charges that came out stable, except those whose energy is only an estimate. Each functional relaxes from the last one's structure, and stops once it's predicted to gain under 8 meV more (16 in r²SCAN, after its first step), so distances may be a few hundredths of an Å off its own minimum, or still the last one's. One k-point can split bonds that should be equal, by as much as 6% for a soft centre in a narrow gap, and so a splitting of that size doesn't show a real distortion. A guest's move off its site may be false too. Orbitals are Kohn–Sham ones at the supercell's one k-point, which misses the band edges, and count from that functional's own valence-band top with no correction for the cell's charge, so they aren't transition levels. The nearest atoms needn't all be bonded.", "host_band_edges_on_r²SCAN+rVV10's_structure_with_the_mean_potentials_aligned": {"r²SCAN+rVV10": {"valence_band_top_eV": 0.0, "conduction_band_bottom_eV": 1.15}, "HSE06": {"valence_band_top_eV": -0.25, "conduction_band_bottom_eV": 1.33}}, "host_static_permittivity_in_r²SCAN_principal_values": [5.4, 13.3, 13.3], "r²SCAN+rVV10": {"moments_and_shares": "within VASP's atomic spheres", "nearest_atoms_of_the_replaced_atom_Å": {"S": [2.4, 2.4, 2.41, 2.41, 2.41, 2.41]}, "by_charge": {"0": {"is_settled": false, "no_atom_moved_in_this_functional": true, "nearest_atoms_Å": {"S": [2.59, 2.59, 2.6, 2.6, 2.61, 2.61], "W": [3.21, 3.21, 3.22, 3.23, 3.23, 3.23]}, "guest_off_its_site_Å": 0.02, "largest_move_of_a_host_atom_Å": 0.22, "the_cell's_moment_μB": 0, "highest_filled_orbital": {"eV": -0.36, "percent_on_the_guest": 9}, "lowest_empty_orbital": {"eV": -0.06, "percent_on_the_guest": 12}}, "-1": {"no_atom_moved_in_this_functional": true, "nearest_atoms_Å": {"S": [2.6, 2.6, 2.61, 2.61, 2.61, 2.61], "W": [3.21, 3.21, 3.22, 3.23, 3.23, 3.23]}, "guest_off_its_site_Å": 0.02, "largest_move_of_a_host_atom_Å": 0.22, "the_cell's_moment_μB": 1, "moment_on_the_guest_μB": 0.12, "highest_filled_orbital": {"eV": 0.02, "percent_on_the_guest": 12}, "lowest_empty_orbital": {"eV": 0.21, "percent_on_the_guest": 13}}, "-2": {"no_atom_moved_in_this_functional": true, "nearest_atoms_Å": {"S": [2.6, 2.6, 2.61, 2.61, 2.61, 2.62], "W": [3.21, 3.21, 3.21, 3.22, 3.23, 3.23]}, "guest_off_its_site_Å": 0.01, "largest_move_of_a_host_atom_Å": 0.22, "the_cell's_moment_μB": 0, "highest_filled_orbital": {"eV": 0.39, "percent_on_the_guest": 13}, "lowest_empty_orbital": {"eV": 1.5, "percent_on_the_guest": 3}}}}, "HSE06": {"moments_and_shares": "Hirshfeld's and Voronoi's, in our DFT code", "nearest_atoms_of_the_replaced_atom_Å": {"S": [2.39, 2.39, 2.4, 2.4, 2.4, 2.4]}, "by_charge": {"0": {"no_atom_moved_in_this_functional": true, "nearest_atoms_Å": {"S": [2.58, 2.58, 2.6, 2.6, 2.6, 2.6], "W": [3.21, 3.21, 3.22, 3.23]}, "guest_off_its_site_Å": 0.02, "largest_move_of_a_host_atom_Å": 0.22, "the_cell's_moment_μB": 0, "highest_filled_orbital": {"eV": -0.5, "percent_on_the_guest": 6}, "lowest_empty_orbital": {"eV": 0.14, "percent_on_the_guest": 9}}, "-1": {"no_atom_moved_in_this_functional": true, "nearest_atoms_Å": {"S": [2.59, 2.59, 2.6, 2.6, 2.61, 2.61], "W": [3.21, 3.21, 3.22, 3.23, 3.23, 3.23]}, "guest_off_its_site_Å": 0.02, "largest_move_of_a_host_atom_Å": 0.22, "the_cell's_moment_μB": 1, "moment_on_the_guest_μB": 0.13, "highest_filled_orbital": {"eV": -0.05, "percent_on_the_guest": 9}, "lowest_empty_orbital": {"eV": 0.5, "percent_on_the_guest": 10}}, "-2": {"no_atom_moved_in_this_functional": true, "nearest_atoms_Å": {"S": [2.59, 2.59, 2.61, 2.61, 2.61, 2.61], "W": [3.21, 3.21, 3.21, 3.22, 3.23, 3.23]}, "guest_off_its_site_Å": 0.01, "largest_move_of_a_host_atom_Å": 0.22, "the_cell's_moment_μB": 0, "highest_filled_orbital": {"eV": 0.36, "percent_on_the_guest": 10}, "lowest_empty_orbital": {"eV": 1.88, "percent_on_the_guest": 0}}}}, "DD-RSH-CAM": {"moments_and_shares": "Hirshfeld's and Voronoi's, in our DFT code", "nearest_atoms_of_the_replaced_atom_Å": {"S": [2.39, 2.39, 2.4, 2.4, 2.4, 2.4]}, "by_charge": {"0": {"nearest_atoms_Å": {"S": [2.58, 2.58, 2.59, 2.59, 2.6, 2.6], "W": [3.21, 3.21, 3.22]}, "guest_off_its_site_Å": 0.02, "largest_move_of_a_host_atom_Å": 0.22, "the_cell's_moment_μB": 0, "highest_filled_orbital": {"eV": -0.46, "percent_on_the_guest": 7}, "lowest_empty_orbital": {"eV": 0.25, "percent_on_the_guest": 8}}, "-1": {"nearest_atoms_Å": {"S": [2.59, 2.59, 2.59, 2.59, 2.6, 2.6], "W": [3.21, 3.22, 3.22, 3.22, 3.23, 3.23]}, "guest_off_its_site_Å": 0.01, "largest_move_of_a_host_atom_Å": 0.22, "the_cell's_moment_μB": 1, "moment_on_the_guest_μB": 0.11, "highest_filled_orbital": {"eV": -0.03, "percent_on_the_guest": 8}, "lowest_empty_orbital": {"eV": 0.55, "percent_on_the_guest": 9}}, "-2": {"no_atom_moved_in_this_functional": true, "nearest_atoms_Å": {"S": [2.59, 2.59, 2.6, 2.6, 2.61, 2.61], "W": [3.21, 3.21, 3.21, 3.22, 3.23, 3.23]}, "guest_off_its_site_Å": 0.01, "largest_move_of_a_host_atom_Å": 0.22, "the_cell's_moment_μB": 0, "highest_filled_orbital": {"eV": 0.36, "percent_on_the_guest": 10}, "lowest_empty_orbital": {"eV": 1.94, "percent_on_the_guest": 0}}}}}, "structure": {"host": {"relaxed_in": "r²SCAN+rVV10", "relaxed_by": "our DFT code", "cell": {"a": 3.17, "c": 12.494}, "sites": [["W", "2c", "1/3", "2/3", 0.25], ["S", "4f", "1/3", "2/3", 0.6249]], "starting_structure": "a measured one from the Crystallography Open Database"}, "defect_in_r²SCAN+rVV10": {"supercell_vectors_Å": [[9.511, 0.0, 0.0], [4.756, 8.237, 0.0], [0.0, 0.0, 12.494]], "the_16_nearest_atoms_from_the_guest_by_charge_Å": {"0, not settled": [["S", -1.75, -1.0, -1.63], ["S", -1.74, -1.0, 1.64], ["S", 1.77, -0.99, 1.63], ["S", 1.78, -0.99, -1.62], ["S", 0.02, 2.05, -1.62], ["S", 0.02, 2.04, 1.63], ["W", -1.62, -2.77, 0.01], ["W", -3.21, 0.0, 0.01], ["W", 1.66, -2.77, 0.01], ["W", 3.23, 0.0, 0.01], ["W", -1.57, 2.82, 0.01], ["W", 1.61, 2.81, 0.01], ["S", 0.03, -3.63, -1.53], ["S", 0.03, -3.63, 1.55], ["S", -3.14, 1.85, -1.53], ["S", -3.14, 1.85, 1.55]], "-1": [["S", -1.75, -1.0, -1.64], ["S", -1.74, -1.0, 1.64], ["S", 1.77, -0.99, -1.63], ["S", 1.77, -0.99, 1.64], ["S", 0.02, 2.04, -1.63], ["S", 0.02, 2.04, 1.64], ["W", -1.61, -2.78, 0.0], ["W", -3.21, 0.0, 0.0], ["W", 1.65, -2.77, 0.0], ["W", 3.23, 0.0, 0.0], ["W", -1.58, 2.82, 0.0], ["W", 1.61, 2.8, 0.0], ["S", 0.02, -3.64, -1.54], ["S", 0.02, -3.64, 1.55], ["S", -3.15, 1.85, -1.54], ["S", -3.14, 1.85, 1.55]], "-2": [["S", -1.74, -1.0, 1.66], ["S", -1.74, -1.0, -1.65], ["S", 1.76, -0.99, 1.66], ["S", 1.77, -0.99, -1.65], ["S", 0.02, 2.02, 1.66], ["S", 0.02, 2.03, -1.65], ["W", 1.63, -2.77, 0.01], ["W", -1.61, -2.78, 0.01], ["W", -1.58, 2.8, 0.01], ["W", -3.22, 0.0, 0.01], ["W", 1.6, 2.8, 0.01], ["W", 3.23, -0.01, 0.01], ["S", 0.02, -3.65, -1.54], ["S", 0.02, -3.65, 1.55], ["S", -3.16, 1.85, -1.54], ["S", -3.16, 1.85, 1.55]]}}}, "notes": {"on all the methods": ["Charges from +2 to −2 were calculated, in a supercell of 54 atoms whose images lie 9.5 Å apart. There, at one mean-value k-point, away from Γ, VASP relaxed 36 defect structures with PBEsol, and then, with r²SCAN+rVV10, the best at each charge that the defect held. A relaxation stops, often at its first step in the second functional, once it is predicted to gain under 4 meV more in the first or 8 meV in the second (16 after its first step), and that gain is counted. One that runs out of steps may have up to 50 meV left. The size correction (after Kumagai and Oba) uses a static permittivity of 5.4 to 13.3 by axis. That correction takes the crystal as uniform, and served for the search's comparisons of sites, structures and spins in PBEsol and r²SCAN+rVV10, and for relaxation energies. For the formation energies and levels it was then replaced, in each functional and supercell, by a like correction for a Gaussian charge in a stack of dielectric slabs, one for each layer, with 0.8 Å of vacuum between them and the same overall permittivities. That includes a dipole across the nearest gap between layers, whose size was matched to the far atoms' potentials. None of the tests against measurements used the slabs. Of the structures in PBEsol, 12 began from random distortions, at charges of 0, −1 and −2. Where PBEsol left other forms near the best there, the lowest few were relaxed in r²SCAN+rVV10 too. That stage found no clearly lower state that is counted.", "An electron that might trap itself beside it wasn't sought.", "At a charge of 0 the larger supercell changed the energy by far more than is usual, so the two cells may have relaxed to different structures, and the energies and levels there are less sure.", "Only the nearest neighbours are listed, so longer bonds may be left out.", "Every value leaves out spin–orbit coupling, which in r²SCAN+rVV10 narrows the host's gap by 0.05 eV (4%).", "The host was relaxed with its symmetry kept. On a coarser k-mesh that both codes took, VASP's gap with the supercell's PAW files differs from our DFT code's in HSE06 by +0.033 eV (+2.1%), and in DD-RSH-CAM by +0.042 eV (+2.6%). The conduction-band bottom is set by our DFT code's gap, so depths below it from VASP's cells would change by as much against VASP's own.", "DD-RSH-CAM's share of exact exchange comes from the electronic permittivity in r²SCAN, and wasn't made self-consistent. Fitted to the screening in the random-phase approximation on r²SCAN's bands, its inverse range is 1.40 Å⁻¹.", "The search can still miss a lower structure. In 91 settled defects of a random sample, twelve further random starting structures at each charge that they held lowered the least energy at some Fermi level by over 0.1 eV in 11, in r²SCAN's first supercell. The median of those falls was 0.4 eV (17% of the gap), and the largest 1.9 eV. Counting unstable charges too, 27 of 424 states fell by over 0.1 eV. This record's values include no such further random structures.", "To scale any error here, 0.1 eV is 6.3% of this crystal's gap in HSE06. The tests and other runs of ours that the methods' notes cite mostly used earlier builds of the programs."], "on r²SCAN+rVV10": ["Aligned by the mean electrostatic potential, HSE06's valence-band top lies 0.25 eV below r²SCAN+rVV10's, and its conduction-band bottom 0.19 eV above r²SCAN+rVV10's, whose gap is 1.15 eV with the supercell's settings. Unless it is said below, a deep level stays put while those edges move, so its depth changes by that edge's shift.", "With r²SCAN+rVV10, VASP also relaxed the states that are stable or nearly so in a larger supercell, of 114 atoms whose images lie 13.8 Å apart, and corrected them likewise. That changed their energies by −0.46 eV at 0, −0.35 eV at −1 and −0.26 eV at −2. In that cell they and the perfect crystal were last relaxed with four k-points in place of one, which by itself changed their energies by up to 0.02 eV. The results include those changes, while the structures and the relaxation that follows a capture are the first cell's. Any other charge takes the change of the nearest one that was repeated. Counting from the valence-band top, the first cell alone gave (0/−1) at 0.17 eV; (−1/−2) at 0.60 eV. A still larger cell might move (0/−1) and the formation energy by up to as much again, either way.", "At a charge of 0, it has 6 S at 2.60 Å, where W had 6 S at 2.41 Å. At a charge of −1, with one unpaired electron and 75% of the atoms' spin on one Ce and six W, it has 6 S at 2.61 Å, where W had 6 S at 2.41 Å. At a charge of −2, it has 6 S at 2.61 Å, where W had 6 S at 2.41 Å.", "At a charge of −1 the defect can capture an electron from the conduction-band bottom, which frees 0.89 eV. The atoms then move, by 0.5 amu^½ Å in mass-weighted distance, and give 0.04 eV to phonons, so the emission peaks at 0.85 eV. They relax too little within the cell for the phonons' energy to be told from noise, but by a classical estimate the band is 0.10 eV wide at half its height at 300 K. As it came, that energy is 41 meV, for a Huang–Rhys factor of 0.9, which is only for information. The two states' parabolas cross 4.8 eV up, which is the classical barrier to capture without light. Any error in HSE06's gap passes into these energies. This isn't the light of a transition within Ce's own d or f shells, which wasn't calculated. With so little relaxation the barrier can't be told from noise either. In our tests of an earlier version of this method in GaN, emission peaks were 0.15 to 0.9 eV too low, or 4 to 26% of its gap.", "Each layer's mean position in its plane was held, since in a supercell one defect can make whole layers slide, as it couldn't in a large crystal. Where Ce has a partly filled d or f shell, its levels are less sure, since r²SCAN misplaces such a shell. The spin isn't settled, since in the first supercell, with two unpaired electrons the charge of 0 lies only about 0.07 eV higher than with none. Spin–orbit coupling is left out, though it is strong in the f shell of Ce. No sure result came of the search for a distortion that traps a hole at a charge of 0, so a lower state at a charge of +1 may have been missed.", "The chemical potentials rest on energies at 0 K in r²SCAN+rVV10, by our DFT code, of the elements, the host and any competing phases, each relaxed within its symmetry and searched for lower magnetic states in small cells. Those phases were picked from lists of known and predicted crystals by earlier calculations and learned potentials' estimates, so one may have been missed. Unmeasured cells that seem to be only the host with a little of the guest weren't counted.", "The formation energy depends only on the difference between the two chemical potentials, and other pairs may give the same."], "on HSE06": ["Our DFT code then relaxed the perfect cell and four of the defect's structures in HSE06, on the same lattice but without dispersion forces. The perfect cell's atoms moved by up to 0.01 Å, which gained 0.04 eV, and the defect's structures were given the same moves beforehand. The valence-band top and the gap of 1.59 eV are HSE06's by our DFT code for the crystal's own cell, whose atoms were relaxed likewise, but on a k-mesh and with its symmetry kept. That widened the gap by 0.01 eV.", "At each structure's end our DFT code searched for a lower electronic state, with the net spin free. The atoms were held in that search, so it can miss a state that is lower only once they have moved. For the states that count it found none more than 0.03 eV lower.", "With r²SCAN+rVV10, VASP also relaxed the states that are stable or nearly so in a larger supercell, of 114 atoms whose images lie 13.8 Å apart, and corrected them likewise. That changed their energies by −0.46 eV at 0, −0.35 eV at −1 and −0.26 eV at −2. In that cell they and the perfect crystal were last relaxed with four k-points in place of one, which by itself changed their energies by up to 0.02 eV. HSE06 wasn't run in that cell, and its energies at those charges are given the same changes. A still larger cell might move a level by up to as much again, either way. Any other charge takes the change of the nearest one that was repeated.", "As the Fermi level rises through the gap, the defect's charge goes from 0 to −1, then −2. (0/−1) lies 0.11 eV above the valence-band top and 1.48 eV below the conduction-band bottom. (−1/−2) lies 0.52 eV above the valence-band top and 1.07 eV below the conduction-band bottom. No positive state was found to be stable in the gap.", "Counting from the valence-band top, the study from r²SCAN+rVV10's energies, in HSE06's gap of 1.58 eV on r²SCAN's structure, has (0/−1) at 0.29 eV; (−1/−2) at 0.69 eV.", "At a charge of 0, it has 6 S at 2.59 Å, where W had 6 S at 2.40 Å. At a charge of −1, with one unpaired electron and 53% of the atoms' spin on one Ce and four W, it has 6 S at 2.60 Å, where W had 6 S at 2.40 Å. At a charge of −2, it has 6 S at 2.60 Å, where W had 6 S at 2.40 Å.", "The defect's own relaxation in HSE06 gained 0.00 eV at 0, 0.00 eV at −1 and 0.00 eV at −2.", "At a charge of −1 the defect can capture an electron from the conduction-band bottom, which frees 1.07 eV. The atoms then move, by 0.5 amu^½ Å in mass-weighted distance, and give 0.03 eV to phonons, so the emission peaks at 1.05 eV. They relax too little within the cell for the phonons' energy to be told from noise, but by a classical estimate the band is 0.09 eV wide at half its height at 300 K. As it came, that energy is 36 meV, for a Huang–Rhys factor of 0.8, which is only for information. The two states' parabolas cross 9.7 eV up, which is the classical barrier to capture without light. Any error in HSE06's gap passes into these energies. This isn't the light of a transition within Ce's own d or f shells, which wasn't calculated. With so little relaxation the barrier can't be told from noise either. This hybrid's light, as it's calculated here, wasn't checked against measurement.", "Each layer's mean position in its plane was held, since in a supercell one defect can make whole layers slide, as it couldn't in a large crystal. Where Ce has a partly filled d or f shell, its levels are less sure, since its starting structures and spins come from semilocal functionals, and a hybrid too can misplace such a shell. Spin–orbit coupling is left out, though it is strong in the f shell of Ce. No sure result came of the search for a distortion that traps a hole at a charge of 0, so a lower state at a charge of +1 may have been missed."], "on DD-RSH-CAM": ["Our DFT code then relaxed the perfect cell and four of the defect's structures in DD-RSH-CAM, on the same lattice but without dispersion forces. The perfect cell's atoms moved by up to 0.01 Å, which gained 0.03 eV, and the defect's structures were given the same moves beforehand. The valence-band top and the gap of 1.62 eV are DD-RSH-CAM's by our DFT code for the crystal's own cell, whose atoms were relaxed likewise, but on a k-mesh and with its symmetry kept. That widened the gap by 0.01 eV. DD-RSH-CAM's share of exact exchange falls from 100% at short range to 9% at long range, which is the inverse of the crystal's electronic permittivity, and is half way between at 0.3 Å. Where a band edge is made of d levels whose shell isn't full, DD-RSH-CAM's gap can be far too wide: by 1 to 3 eV in the monoxides from MnO to NiO (Liu et al., 2020, J. Phys.: Condens. Matter 32, 015502). In our tests it is 0.7 eV too wide in TiO₂, whose shell is empty, and in LiCoO₂, whose cobalt has no moment, it is 6.5 eV where HSE06 gives 4.2.", "At each structure's end our DFT code searched for a lower electronic state, with the net spin free. The atoms were held in that search, so it can miss a state that is lower only once they have moved. For the states that count it found none more than 0.03 eV lower.", "With r²SCAN+rVV10, VASP also relaxed the states that are stable or nearly so in a larger supercell, of 114 atoms whose images lie 13.8 Å apart, and corrected them likewise. That changed their energies by −0.46 eV at 0, −0.35 eV at −1 and −0.26 eV at −2. In that cell they and the perfect crystal were last relaxed with four k-points in place of one, which by itself changed their energies by up to 0.02 eV. DD-RSH-CAM wasn't run in that cell, and its energies at those charges are given the same changes. A still larger cell might move a level by up to as much again, either way. Any other charge takes the change of the nearest one that was repeated.", "As the Fermi level rises through the gap, the defect's charge goes from 0 to −1, then −2. (0/−1) lies 0.16 eV above the valence-band top and 1.46 eV below the conduction-band bottom. (−1/−2) lies 0.54 eV above the valence-band top and 1.07 eV below the conduction-band bottom. No positive state was found to be stable in the gap.", "Counting from the valence-band top, the study from r²SCAN+rVV10's energies, in HSE06's gap of 1.6 eV, has (0/−1) at 0.29 eV; (−1/−2) at 0.69 eV. That puts (0/−1) 1.29 eV and (−1/−2) 0.89 eV below HSE06's conduction-band bottom.", "At a charge of 0, it has 6 S at 2.59 Å, where W had 6 S at 2.40 Å. At a charge of −1, with one unpaired electron and 61% of the atoms' spin on one Ce and six W, it has 6 S at 2.59 Å, where W had 6 S at 2.40 Å. At a charge of −2, it has 6 S at 2.60 Å, where W had 6 S at 2.40 Å.", "The defect's own relaxation in DD-RSH-CAM gained 0.00 eV at 0, 0.00 eV at −1 and 0.00 eV at −2.", "At a charge of −1 the defect can capture an electron from the conduction-band bottom, which frees 1.07 eV. The atoms then move, by 0.5 amu^½ Å in mass-weighted distance, and give 0.03 eV to phonons, so the emission peaks at 1.05 eV. They relax too little within the cell for the phonons' energy to be told from noise, but by a classical estimate the band is 0.09 eV wide at half its height at 300 K. As it came, that energy is 39 meV, for a Huang–Rhys factor of 0.6, which is only for information. The two states' parabolas cross 10.9 eV up, which is the classical barrier to capture without light. Any error in DD-RSH-CAM's gap passes into these energies. This isn't the light of a transition within Ce's own d or f shells, which wasn't calculated. With so little relaxation the barrier can't be told from noise either. This hybrid's light, as it's calculated here, wasn't checked against measurement.", "Each layer's mean position in its plane was held, since in a supercell one defect can make whole layers slide, as it couldn't in a large crystal. Where Ce has a partly filled d or f shell, its levels are less sure, since its starting structures and spins come from semilocal functionals, and a hybrid too can misplace such a shell. Spin–orbit coupling is left out, though it is strong in the f shell of Ce. No sure result came of the search for a distortion that traps a hole at a charge of 0, so a lower state at a charge of +1 may have been missed."]}, "run_times": ["HSE06 single point, with a search for lower states, in our DFT code (54 atoms): 169 s on 8 vCPUs (AMD EPYC).", "HSE06 relaxation, with a search for lower states, in our DFT code (54 atoms): 97 s on 8 vCPUs (AMD EPYC).", "HSE06 band edges of the host in our DFT code (6 atoms): 5 s on 16 vCPUs (AMD EPYC).", "HSE06 relaxation of the host's own cell in our DFT code (6 atoms): 15 s on 8 vCPUs (AMD EPYC).", "HSE06 band edges of the host in our DFT code (6 atoms): 19 s on 8 vCPUs (AMD EPYC).", "HSE06 relaxation, with a search for lower states, in our DFT code, 4 runs (54 atoms): 19 to 57 s each on one H200.", "DD-RSH-CAM single point, with a search for lower states, in our DFT code (54 atoms): 373 s on 8 vCPUs (AMD EPYC).", "DD-RSH-CAM relaxation, with a search for lower states, in our DFT code (54 atoms): 121 s on 8 vCPUs (AMD EPYC).", "DD-RSH-CAM band edges of the host in our DFT code (6 atoms): 8 s on 16 vCPUs (AMD EPYC).", "DD-RSH-CAM relaxation of the host's own cell in our DFT code (6 atoms): 13 s on 8 vCPUs (AMD EPYC).", "DD-RSH-CAM band edges of the host in our DFT code (6 atoms): 12 s on 8 vCPUs (AMD EPYC).", "DD-RSH-CAM relaxation, with a search for lower states, in our DFT code, 4 runs (54 atoms): 25 to 49 s each on one H200.", "HSE06 single point, with a search for lower states, in our DFT code (54 atoms): 10 s on one H200.", "DD-RSH-CAM single point, with a search for lower states, in our DFT code (54 atoms): 13 s on one H200.", "HSE06 single point of a reference in our DFT code, 2 runs (1 atoms): 14 to 16 s each on 8 vCPUs (AMD EPYC).", "r²SCAN+rVV10 single point, with a search for lower states, in our DFT code, 4 runs (54 atoms): 24 to 145 s each on 8 vCPUs (AMD EPYC, Intel Xeon).", "r²SCAN+rVV10 single point of a reference in our DFT code, 2 runs (1 atoms): 5 to 10 s each on 8 vCPUs (Intel Xeon).", "G₀W₀ of the host in our DFT code (6 atoms): 26 s on 16 vCPUs (Intel Xeon).", "G₀W₀ of a doped supercell in our DFT code, 2 runs (54 atoms): 40 to 41 s each on 16 vCPUs (AMD EPYC)."]}